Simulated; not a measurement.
{"formula": "LiHg", "space_group": "Pm-3m", "property": "surface energy and work function", "of": {"face": "(1 0 0)", "terminations": ["Hg, with Li at 1.65 Å beneath it as cut", "Li, with Hg at 1.65 Å beneath it as cut"]}, "method": {"name": "r²SCAN on a slab", "program": "dft", "known_error": "In our r²SCAN tests, work functions were 0.2 eV too low on average and up to 0.7 (37 faces of 16 crystals), and five elements' mean surface energies within 21% of measurement; compounds' are untested."}, "notes": ["The surface stress is rough: in our test on one face of a metal, it went from 0.8 to 1.9 N/m with the mesh and the thickness.", "The cut breaks 36.8 Li–Hg (2.86 Å), 9.2 Hg–Hg (3.30 Å) and 9.2 Li–Li (3.30 Å) bonds per nm², for the two new faces together.", "The slab's two sides differ, so its energy and stress are their means, and any pair of numbers is in the order of the terminations.", "The slab is bare and stoichiometric. A learned potential (PET-OMat) chose its cut and starting positions, from which r²SCAN relaxed it, with its middle held. A reconstruction may have been missed, and no other thickness was tried.", "The values leave out spin–orbit coupling."], "values": {"mean_surface_energy_J_per_m2": 0.64, "work_function_eV": [3.96, 2.83], "mean_tensile_surface_stress_averaged_over_directions_N_per_m": 0.4, "outer_atoms_move_out_from_slab_middle_A": [{"Hg": 0.09}, {"Li": -0.2}]}, "structure": {"cell": {"a": 3.298}, "sites": [["Li", "1a", 0, 0, 0], ["Hg", "1b", 0.5, 0.5, 0.5]], "relaxed_in": "r²SCAN", "starting_structure": "a measured one from the Crystallography Open Database", "slab": {"atoms": 10, "thickness_A": 16.5, "surface_cell": {"a": 3.3, "b": 3.3, "gamma": 90.0}}}, "ground_state": {"method": "r²SCAN", "program": "dft", "energy_above_hull_meV_per_atom": 0, "magnetic_order": "none"}, "notes_on_the_results": {"notes": ["Another cut of this face gives 0.7 J/m²."]}, "run_times": {"this_property": ["The learned potential PET-OMat, first guess at the structure, which DFT may not use (2 atoms): 8 s on 4 vCPUs (AMD EPYC).", "The learned potential PET-OMat, screening and relaxations of candidate slabs, 3 runs (at most 112 atoms): from 17 s (1 face) to 50 s (7 faces) on 16 vCPUs (AMD EPYC), summing to 84 s.", "r²SCAN relaxation in a fixed cell, 2 runs (cell with vacuum, 4 steps): 13 s (10 atoms, 121 k-points) and 21 s (14 atoms, 88 k-points) on 4 vCPUs.", "r²SCAN single point, 4 runs: from 7 s (2 atoms, 5,780 k-points) to 29 s (14 atoms, 204 k-points, cell with vacuum) on 4 vCPUs, summing to 86 s.", "r²SCAN relaxation in a fixed cell, 3 runs (cell with vacuum): from 12 s (16 atoms, 64 k-points, 4 steps) to 41 s (32 atoms, 40 k-points, 8 steps) on 16 vCPUs (AMD EPYC), summing to 73 s.", "r²SCAN single point, 2 runs (cell with vacuum): 22 s (20 atoms, 153 k-points) and 30 s (32 atoms, 84 k-points) on 16 vCPUs (AMD EPYC).", "r²SCAN single point, 4 runs: from 14 s (2 atoms, 5,040 k-points) to 41 s (4 atoms, 2,940 k-points) on 4 vCPUs (AMD EPYC), summing to 1.7 min.", "Together these used 71 vCPU-minutes.", "These runs were for 5 cuts of its faces together."]}}